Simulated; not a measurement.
{"series": "Ions by the loss of NHMe2 from Zn(NHMe2)X2, in the gas", "what_changes": "the ligand X", "about": "These values are gathered from the members' own records, and the series may have further members that aren't given here. A pair of members is compared in the methods that have both. The methods disagree on it if two put it in opposite orders, each by more than any stated margin, and it's otherwise too close to tell if one is within that margin. Signs are counted likewise. A percentage is null where the mean size is within the margin. Agreement between methods doesn't show that they're right.", "quantities": [{"quantity": "the threshold at 0 K of dissociative ionisation, in eV", "methods_and_checks": ["A threshold is the least energy that an electron has to bring for the parts at rest, with no barrier or resonance calculated, and a negative one means that the step gives out energy. Single points in PySCF, in a triple-zeta basis with diffuse functions (quadruple zeta for CCSD(T)), on ωB97X-D3(BJ) structures, with a shared spin–orbit shift and, unless the value is vertical, zero-point energy. A member may never have been made. Each ion has the lowest form that any start reached. Other isomers weren't searched for, and may lie lower. The check that follows covers only the members that are marked as within it. On 16 measured thresholds of dissociative ionisation (of halomethanes, three hydrides and three carbonyls), ωB97M-V is off by a mean of 0.25 eV (2.1%), which passes the limit of 3% that was set beforehand, as do its trends."], "members": [{"member": "e⁻ + ZnMe2(NHMe2) → ZnMe2⁺ + HNMe2 + 2 e⁻ (X = Me)", "ωB97M-V": 9.42, "PBE0-D3(BJ)": 9.18, "r²SCAN-D4": 9.16, "B2GP-PLYP-D3(BJ)": 9.31, "CCSD(T)": 9.49}, {"member": "e⁻ + ZnEt2(NHMe2) → ZnEt2⁺ + HNMe2 + 2 e⁻ (X = Et)", "ωB97M-V": 8.64, "PBE0-D3(BJ)": 8.34, "r²SCAN-D4": 8.28, "B2GP-PLYP-D3(BJ)": 8.54}, {"member": "e⁻ + ZnCl2(NHMe2) → ZnCl2⁺ + HNMe2 + 2 e⁻ (X = Cl)", "ωB97M-V": 12.78, "PBE0-D3(BJ)": 12.5, "r²SCAN-D4": 12.34, "B2GP-PLYP-D3(BJ)": 12.8, "CCSD(T)": 12.92}], "agreement": {"margin": 0.05, "all methods": {"on_each_member's_sign": {"agree": 3, "disagree": 0}, "on_each_pair's_order": {"agree": 3, "disagree": 0}}, "PBE0-D3(BJ) against ωB97M-V": {"on_each_member's_sign": {"agree": 3, "disagree": 0}, "on_each_pair's_order": {"agree": 3, "disagree": 0}, "mean_difference": -0.273, "mean_absolute_difference_as_percent_of_the_mean_size": 2.7, "mean_absolute_difference_in_changes_between_members_as_percent_of_their_mean_size": 1.4}, "r²SCAN-D4 against ωB97M-V": {"on_each_member's_sign": {"agree": 3, "disagree": 0}, "on_each_pair's_order": {"agree": 3, "disagree": 0}, "mean_difference": -0.353, "mean_absolute_difference_as_percent_of_the_mean_size": 3.4, "mean_absolute_difference_in_changes_between_members_as_percent_of_their_mean_size": 4.3}, "B2GP-PLYP-D3(BJ) against ωB97M-V": {"on_each_member's_sign": {"agree": 3, "disagree": 0}, "on_each_pair's_order": {"agree": 3, "disagree": 0}, "mean_difference": -0.0633, "mean_absolute_difference_as_percent_of_the_mean_size": 0.7, "mean_absolute_difference_in_changes_between_members_as_percent_of_their_mean_size": 3.1}, "CCSD(T) against ωB97M-V": {"on_each_member's_sign": {"agree": 2, "disagree": 0}, "on_each_pair's_order": {"agree": 1, "disagree": 0}, "mean_difference": 0.105, "mean_absolute_difference_as_percent_of_the_mean_size": 0.9, "mean_absolute_difference_in_changes_between_members_as_percent_of_their_mean_size": 2.1}}}]}